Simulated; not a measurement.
{"formula": "LaCeNiSe4", "space_group": "P2_1/m", "property": "magnetic ground state among collinear orders", "method": {"name": "r²SCAN", "program": "dft", "known_error": "On compounds of Ce, Yb and the actinides in our tests, it told rightly whether a magnet has a net moment or is an antiferromagnet in 29 of 41, and gave moments to 30 of 43 that have no magnetic order. Its competing phases and elements may have used any of our builds. Put on one zero, their energies agreed within 0.13 meV per atom in nine of ten, but about one magnetic run in fifty ended in another state."}, "notes": ["The moments are spins alone, and a site's is that within a sphere whose radius is about 0.4 of its atom's shortest bond.", "A label such as Se1 counts that element's sites, in the structure's order.", "r²SCAN leaves the 4f electron of trivalent Ce at the Fermi level, which can make an insulator a metal. A partly filled 4f shell has several states in r²SCAN, and a calculation can end in one that is up to 0.1 eV per atom above the lowest.", "Plain r²SCAN's moments in the antiferromagnetic metals that we tested were about right where the measured ones are large, but 1 to 2 μB too high where those are about 2 μB or less. Plain r²SCAN also gives moments, small or large, to many metals that have no magnetic order.", "Without a U, r²SCAN can turn an insulating sulfide or selenide with moments into a metal, as r²SCAN did GaV₄S₈ in our tests, though most such metals had no gap in HSE06 either.", "The moment on Ce is the spin alone, without the orbital moment, which opposes the spin and is usually larger."], "caution": "Some of these results are doubtful; see the notes after them.", "values": {"magnetic_order": "antiferromagnetic", "kind_of_order_is_decided_in_this_method": true, "net_moment_μB_per_formula_unit": 0.0, "site_moments_μB": {"Ce": [0.94, -0.94], "Ni": [0.68, -0.68], "Se1": [0.04, -0.04]}, "list_of_orders": [{"order": "the ground state's order (spins opposed in none of the Ni–Ni pairs at 4.92 Å, none at 6.08 Å, all at 6.29 Å and all of the Ce–Ni pairs at 3.27 Å)", "energy_meV_per_magnetic_atom": -0.6}, {"order": "Ce opposed to Ni (spins opposed in none of the Ni–Ni pairs at 4.92 Å, none at 6.08 Å, none at 6.29 Å and all of the Ce–Ni pairs at 3.27 Å)", "energy_meV_per_magnetic_atom": 0}, {"order": "spins opposed in all of the Ni–Ni pairs at 4.92 Å, all at 6.08 Å, none at 6.29 Å and all of the Ce–Ni pairs at 3.27 Å", "energy_meV_per_magnetic_atom": 1.7}]}, "structure": {"cell": {"a": 6.989, "b": 6.01, "c": 8.449, "beta": 106.97}, "sites": [["La", "2e", 0.2315, 0.25, 0.431], ["Ce", "2e", 0.2404, 0.25, 0.9375], ["Ni", "2e", 0.7515, 0.25, 0.8198], ["Se", "2e", 0.9171, 0.25, 0.1019], ["Se", "2e", 0.9233, 0.25, 0.6148], ["Se", "4f", 0.4924, 0.5049, 0.7478]], "relaxed_in": "r²SCAN", "starting_structure": "a calculated one from the Alexandria database"}, "ground_state": {"method": "r²SCAN", "program": "dft", "energy_above_hull_meV_per_atom": 71}, "notes_on_the_results": {"notes": ["By their coarse meshes of k-points, the list's energies can be several meV off.", "Ni spins are parallel out to 6.08 Å, and opposed in all of the Ni–Ni pairs at 6.29 Å and in none at 6.99 Å. Ce spins are parallel out to 6.99 Å, and opposed in all of the Ce–Ce pairs at 7.78 Å and in all at 8.45 Å.", "This is the lowest state found from 25 collinear starts. The list's distances and energies, per Ce or Ni atom, are from rougher runs with fewer k-points, on the structure relaxed from parallel spins. With the two compared states relaxed and with the full k-points, this state lies 1.7 meV per Ce or Ni atom below the state that parallel spins led to. Some spins of a parallel start turned over by themselves, so there is no relaxed parallel state to compare with. The list leaves out further states, from +4.7 up."]}}